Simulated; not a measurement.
{"material": "amorphous Ta₂O₅", "defect": "Lu in place of Ta", "method": "These results are calculated by density functional theory, in the hybrid HSE06 unless a key names another functional. The film is modelled by 6 periodic cells, with no surface, which were chosen from 8 for a low energy and a wide gap. First the learned potential PET-MAD-S 1.6 quenched them from the melt at about 70 K/ps, with springs to keep hot anions from pairing. r²SCAN then aged each by keeping whichever of over 100 local disturbances lowered it, and r²SCAN+rVV10 relaxed it to zero stress. Plain r²SCAN then relaxed its atoms once more. Each site is a random Ta atom of a cell. The film only relaxes about the defect, and isn't melted or annealed with it, so an impurity that was there during growth may be bonded otherwise. Our plane-wave PAW DFT code relaxed each charge at fixed volume and spin, first in r²SCAN (500 eV) from distorted starts and from the neighbouring charges' structures, and then in HSE06 (450 eV) from the best of those, at Γ. Spin–orbit coupling and zero-point motion are left out. Charged cells have Kumagai and Oba's correction, and vertical levels that of Gake et al., both in our own code, with the film's dielectric constants from perturbation theory in r²SCAN, at Γ in one to three of its cells.", "known_error": "In our tests, mostly on vacancies, H and main-group guests in oxides and nitrides, a site's thermodynamic level in HSE06 moved by 0.05 eV in VASP at the same structures (root mean square), by 0.2 in a cell four times as large, and by 0.2 with 60% more starts, which moved a mean of six sites by 0.1. Most hardly moved, and a few by 1 eV or more. Those starts moved HSE06's vertical levels by 0.4 eV, and formation energies in both HSE06 and r²SCAN by 0.2, apart from two sites in Si₃N₄. Where we compared them, HSE06's gaps of such cells lay from about 1.5 eV under measured ones (SiO₂ and AlN) to about 1 over (Nb₂O₅), so whether a level near an edge is in a real film's gap isn't settled.", "check_against_measurements": "In HSE06, eleven vertical levels in amorphous oxides were 0.9 eV from measured absorption, photoemission and detrapping energies (root mean square), which misses our bar of 0.6, though an absorption also has the attraction that these leave out. The error in a change was 1.2 eV, against 2.1 for predicting none. HSE06's thermodynamic levels in two silicate glasses failed against redox potentials in melts: under 80% of pairs were in order, and changes were worse than predicting none. A melt compensates each charge and these cells don't, and the errors follow the defect's charge, by about 1 eV for each unit.", "definitions": "A level is the Fermi level at which two relaxed charges are equal in energy, whatever barrier lies between them. A vertical level keeps the atoms of its first charge, and has no attraction between electron and hole. Each method's edges are its own highest filled and lowest empty levels of the same cell with nothing added. They can be tail states, and they and the film's own traps can lie on the miscoordinated atoms that a fast quench leaves. U is the level at which a charge gains an electron less that at which it loses one. It is given only at sites where every carrier is on or beside the defect, and the spin on the Lu changes in both steps with no bond between anions made or broken, so its mean needn't be the difference of the mean levels. A carrier counts as spread if under about half of it lies in a sphere of 15 atoms' volume. So small a cell can't hold a shallow, hydrogen-like state. A state with no unpaired electron is spin-restricted. Each method has its own state of each charge, which is the lowest that it found, except that one with a spread carrier has to be 0.7 eV lower to count, and one with a carrier trapped elsewhere 0.5 eV. Charges that weren't tried can be lower, as the film itself can trap further carriers. A bond is any contact within 0.45 Å of the covalent radii's sum that no third atom bridges at over 80°. Formation energies have the Fermi level at the method's own valence edge, and exchange atoms with hcp Lu and bcc Ta. They leave out what the glass itself gained, where undoing the defect shows a gain. If the Lu held all the change, its formal valence would be the charge plus 5. An atom's spin or share is that in its Voronoi cell.", "charges_tried": ["0", "−1", "−2"], "site": "5 of 6", "place_angstrom": [2.57, 3.99, 7.44], "bonds_of_the_Ta_that_was_there_in_r2scan": "O at 1.85, O at 1.89, O at 1.91, O at 1.95, O at 1.97 Å", "the_host_cells_atoms_by_number_of_bonds_in_r2scan": {"O": {"2": 46, "3": 28, "4": 1}, "Ta": {"5": 4, "6": 22, "7": 4}}, "structure_before_relaxing_made_from_the_r2scan_host": {"lattice_angstrom": [[11.188, -0.169, 0.145], [-0.169, 11.082, -0.002], [0.145, -0.003, 11.201]], "positions_angstrom": {"O1": [6.1, 0.51, 3.44], "O2": [3.11, 2.19, 7.35], "O3": [4.38, 4.87, 0.02], "O4": [6.13, 5.09, 5.58], "O5": [0.82, 10.47, 2.0], "O6": [4.6, 9.61, 4.82], "O7": [9.09, 10.78, 1.97], "O8": [0.57, 0.98, 8.39], "O9": [0.73, 4.13, 7.54], "O10": [9.71, 7.68, 3.4], "O11": [3.5, 2.63, 1.59], "O12": [9.59, 8.35, 9.29], "O13": [4.01, 9.97, 1.25], "O14": [8.76, 10.92, 9.41], "O15": [4.6, 9.09, 10.07], "O16": [3.33, 5.51, 2.93], "O17": [3.1, 0.1, 9.02], "O18": [5.71, 1.5, 1.23], "O19": [4.59, 2.23, 10.13], "O20": [6.05, 4.83, 8.09], "O21": [6.39, 0.8, 9.21], "O22": [9.71, 0.14, 6.88], "O23": [9.81, 6.3, 5.38], "O24": [10.11, 3.0, 6.06], "O25": [3.86, 6.84, 5.2], "O26": [0.37, 4.98, 4.87], "O27": [10.15, 3.55, 3.37], "O28": [6.95, 10.17, 12.5], "O29": [2.79, 3.98, 9.33], "O30": [-0.03, 6.55, 7.56], "O31": [8.14, 2.35, 8.05], "O32": [9.14, 8.61, 0.85], "O33": [0.93, 9.66, 8.52], "O34": [7.57, 3.11, 5.21], "O35": [7.09, 9.66, 7.77], "O36": [0.01, 6.6, 10.35], "O37": [0.49, 1.55, 3.14], "O38": [0.89, 6.17, 2.88], "O39": [8.79, 1.08, 3.94], "O40": [1.52, 7.44, 5.15], "O41": [5.89, 5.18, 2.36], "O42": [2.36, 9.25, 3.44], "O43": [8.45, 7.59, 7.0], "O44": [1.82, 1.86, 10.88], "O45": [2.09, 7.64, 9.39], "O46": [1.74, 10.23, 5.74], "O47": [2.69, 7.3, 1.06], "O48": [7.92, 6.28, 9.79], "O49": [4.79, 10.83, 7.16], "O50": [7.19, 0.45, 6.14], "O51": [6.9, 3.79, 10.48], "O52": [0.43, 8.21, 1.3], "O53": [1.65, 4.66, 0.56], "O54": [2.71, 4.32, 5.5], "O55": [5.72, 6.98, 11.16], "O56": [10.16, 5.57, 1.59], "O57": [7.99, 1.14, 0.3], "O58": [3.09, 0.8, 3.71], "O59": [7.5, 2.82, 2.52], "O60": [0.53, 1.07, 5.44], "O61": [8.24, 5.35, 3.58], "O62": [7.25, 9.03, 10.39], "O63": [5.06, 3.07, 3.88], "O64": [3.33, 8.65, 7.23], "O65": [7.87, 9.23, 5.02], "O66": [10.68, -0.37, -0.19], "O67": [5.18, 7.85, 2.11], "O68": [5.91, 7.12, 8.54], "O69": [3.61, 5.64, 7.52], "O70": [5.64, 2.48, 7.24], "O71": [10.62, 9.77, 4.23], "O72": [2.04, 9.85, 10.88], "O73": [10.64, 8.9, 6.71], "O74": [8.71, 4.79, 7.34], "O75": [5.92, 7.94, 6.22], "Ta76": [8.67, 10.23, 11.2], "Ta77": [4.54, 1.67, 2.87], "Ta78": [6.48, 2.0, 10.72], "Ta79": [6.83, 4.14, 3.71], "Ta80": [2.9, 3.38, -0.1], "Ta81": [3.0, 8.69, 5.35], "Ta82": [1.21, 0.3, 10.06], "Ta83": [7.77, 7.99, 8.67], "Ta84": [10.18, 5.46, 3.55], "Ta85": [0.65, 6.26, 0.85], "Ta86": [8.11, 0.46, 7.83], "Ta87": [3.06, 9.19, 9.05], "Ta88": [5.53, 8.94, 0.55], "Ta89": [11.35, 10.69, 7.07], "Ta90": [5.21, 6.3, 6.72], "Ta91": [6.24, 5.57, 9.9], "Ta92": [4.51, 6.12, 1.58], "Ta93": [7.18, 3.6, 6.96], "Ta94": [10.26, 9.18, 2.29], "Ta95": [4.57, 1.22, 8.19], "Ta96": [10.3, 2.02, 4.45], "Ta97": [7.61, 0.88, 2.38], "Ta98": [10.47, 4.8, 6.7], "Ta99": [0.14, 7.77, 8.89], "Ta100": [9.44, 8.26, 5.37], "Ta101": [1.36, 0.01, 3.9], "Ta102": [2.2, 5.79, 4.43], "Ta103": [6.16, 9.85, 5.91], "Ta104": [2.3, 9.15, 1.49], "Lu105": [2.57, 3.99, 7.44]}}, "gap_in_hse06_ev": 4.89, "gap_in_r2scan_ev": 3.77, "levels": [{"charges": "0/−1", "above_valence_edge_in_hse06_ev": 2.71, "below_conduction_edge_in_hse06_ev": 2.18, "above_valence_edge_in_r2scan_ev": 1.74, "notes_on_hse06": ["Here the spin changes on the atoms beside the Lu, and hardly on the Lu itself."]}, {"charges": "−1/−2", "above_valence_edge_in_hse06_ev": 2.23, "below_conduction_edge_in_hse06_ev": 2.66, "above_valence_edge_in_r2scan_ev": 1.44, "notes_on_hse06": ["Here the spin changes on the atoms beside the Lu, and hardly on the Lu itself."]}, {"charges": "0/−2", "above_valence_edge_in_hse06_ev": 2.47, "below_conduction_edge_in_hse06_ev": 2.42, "above_valence_edge_in_r2scan_ev": 1.59}], "vertical_levels": [{"from_charge": "−1", "to_charge": "0", "above_valence_edge_in_hse06_ev": -0.03, "below_conduction_edge_in_hse06_ev": 4.92, "notes_on_hse06": ["Here it lies within the valence band."]}, {"from_charge": "−1", "to_charge": "−2", "above_valence_edge_in_hse06_ev": 4.17, "below_conduction_edge_in_hse06_ev": 0.71}, {"from_charge": "−2", "to_charge": "−1", "above_valence_edge_in_hse06_ev": 0.6, "below_conduction_edge_in_hse06_ev": 4.29}], "states_in_hse06": [{"charge": "0", "unpaired_electrons": 0, "carriers": "on or beside the defect", "lowest_of_the_charges_tried_at_fermi_levels": "below 2.47 eV", "formation_energy_in_r2scan_ev": 1.17, "bonds_of_the_added_Lu": "O at 2.09, O at 2.10, O at 2.17, O at 2.23, O at 2.40, O at 2.46 Å", "new_bonds_between_anions": ["O26–O54 at 1.45 Å"], "other_minima": [{"uncorrected_energy_over_this_in_hse06_ev": 0.2, "unpaired_electrons": 0}], "unpaired_electrons_tried_in_either_method": [0, 2], "starts": {"HSE06": 3, "r²SCAN": 26}, "largest_force_ev_per_angstrom": 0.034, "relaxed_positions_of_atoms_that_moved_over_0.15_angstrom": {"O2": [3.13, 1.77, 7.21], "O6": [4.78, 9.56, 4.97], "O9": [0.07, 3.94, 8.14], "O12": [9.85, 8.27, 9.38], "O17": [3.13, 0.17, 9.32], "O20": [5.93, 4.8, 7.91], "O22": [9.7, -0.01, 6.95], "O23": [10.07, 6.24, 5.36], "O24": [10.14, 3.19, 5.98], "O25": [4.0, 7.0, 5.02], "O26": [0.92, 4.92, 5.7], "O27": [10.16, 3.73, 3.41], "O29": [2.87, 3.91, 9.22], "O30": [0.14, 6.53, 7.66], "O31": [8.21, 2.29, 7.93], "O35": [7.19, 9.54, 7.91], "O36": [0.39, 6.74, 10.53], "O38": [0.82, 5.91, 3.11], "O39": [8.85, 1.22, 3.93], "O40": [1.61, 7.46, 4.98], "O42": [2.42, 9.46, 3.42], "O43": [8.66, 7.55, 7.05], "O45": [2.35, 7.76, 9.26], "O48": [7.34, 6.48, 9.37], "O49": [4.63, 10.5, 7.66], "O50": [7.01, 0.25, 6.32], "O51": [6.72, 3.87, 10.3], "O52": [0.47, 8.18, 1.64], "O54": [1.54, 3.86, 4.93], "O56": [10.14, 5.76, 1.57], "O61": [8.09, 5.47, 3.67], "O62": [7.36, 8.94, 10.5], "O64": [3.19, 8.59, 7.08], "O65": [7.87, 9.04, 5.11], "O68": [4.51, 6.45, 8.61], "O69": [3.3, 5.12, 6.33], "O72": [1.9, 9.78, 10.93], "O73": [10.83, 8.85, 6.71], "O74": [8.54, 4.8, 7.48], "O75": [5.9, 7.73, 6.69], "Ta80": [2.81, 3.36, -0.23], "Ta83": [8.1, 8.07, 8.79], "Ta84": [9.96, 5.61, 3.44], "Ta85": [0.8, 6.24, 1.08], "Ta87": [3.29, 9.38, 8.87], "Ta90": [4.95, 6.11, 6.7], "Ta91": [5.7, 5.56, 9.77], "Ta96": [10.35, 2.16, 4.41], "Ta98": [10.36, 4.75, 7.08], "Ta99": [0.49, 7.74, 8.96], "Ta100": [9.58, 8.15, 5.47], "Ta102": [2.4, 5.79, 4.6], "Ta103": [6.31, 9.54, 6.05], "Lu105": [2.05, 3.56, 7.32]}}, {"charge": "−1", "unpaired_electrons": 1, "carriers": "on or beside the defect", "formation_energy_in_r2scan_ev": 2.92, "correction_included_in_hse06_ev": 0.05, "bonds_of_the_added_Lu": "O at 2.11, O at 2.16, O at 2.19, O at 2.19, O at 2.34, O at 2.44 Å", "atoms_with_most_spin": [{"atom": "O54", "spin": 0.79, "from_the_added_atom_angstrom": 2.4, "bonds": "Ta at 2.02, Lu at 2.44 Å"}, {"atom": "O26", "spin": 0.21, "from_the_added_atom_angstrom": 2.3, "bonds": "Ta at 1.96, Ta at 2.00, Lu at 2.34 Å"}], "other_minima": [{"uncorrected_energy_over_this_in_hse06_ev": 1.05, "unpaired_electrons": 1}], "unpaired_electrons_tried_in_either_method": [1], "starts": {"HSE06": 3, "r²SCAN": 15}, "largest_force_ev_per_angstrom": 0.011, "relaxed_positions_of_atoms_that_moved_over_0.15_angstrom": {"O2": [3.16, 1.7, 7.15], "O6": [4.76, 9.54, 4.96], "O9": [0.17, 3.91, 8.14], "O12": [9.84, 8.36, 9.39], "O17": [3.16, 0.14, 9.3], "O20": [6.0, 4.84, 7.92], "O23": [10.04, 6.28, 5.34], "O25": [4.01, 6.96, 5.03], "O26": [0.89, 4.97, 5.76], "O27": [10.15, 3.7, 3.49], "O29": [2.86, 3.84, 9.13], "O30": [0.03, 6.55, 7.77], "O32": [9.27, 8.69, 0.85], "O33": [1.06, 9.73, 8.51], "O35": [7.23, 9.57, 7.91], "O36": [0.36, 6.79, 10.59], "O38": [0.82, 5.85, 3.11], "O40": [1.61, 7.41, 5.0], "O42": [2.42, 9.42, 3.41], "O43": [8.65, 7.56, 7.04], "O45": [2.35, 7.74, 9.26], "O48": [7.4, 6.48, 9.39], "O49": [4.67, 10.47, 7.64], "O50": [7.0, 0.29, 6.32], "O51": [6.74, 3.86, 10.32], "O52": [0.48, 8.15, 1.68], "O54": [2.17, 3.67, 4.71], "O56": [10.14, 5.72, 1.59], "O61": [8.08, 5.45, 3.64], "O62": [7.36, 8.97, 10.49], "O64": [3.19, 8.57, 7.07], "O65": [7.84, 9.06, 5.13], "O68": [4.57, 6.47, 8.64], "O69": [3.31, 5.19, 6.46], "O72": [1.89, 9.76, 10.92], "O73": [10.8, 8.86, 6.7], "O75": [5.91, 7.76, 6.73], "Ta77": [4.47, 1.78, 2.76], "Ta80": [2.83, 3.37, -0.31], "Ta83": [8.12, 8.08, 8.77], "Ta84": [9.96, 5.58, 3.47], "Ta85": [0.8, 6.2, 1.12], "Ta87": [3.3, 9.35, 8.85], "Ta90": [4.97, 6.13, 6.72], "Ta91": [5.75, 5.57, 9.78], "Ta98": [10.49, 4.71, 7.06], "Ta99": [0.47, 7.76, 9.02], "Ta100": [9.55, 8.17, 5.45], "Ta102": [2.39, 5.67, 4.65], "Ta103": [6.26, 9.58, 6.08], "Lu105": [2.08, 3.51, 7.14]}}, {"charge": "−2", "unpaired_electrons": 0, "lowest_of_the_charges_tried_at_fermi_levels": "above 2.47 eV", "formation_energy_in_r2scan_ev": 4.35, "correction_included_in_hse06_ev": 0.19, "bonds_of_the_added_Lu": "O at 2.13, O at 2.17, O at 2.20, O at 2.21, O at 2.32, O at 2.35 Å", "unpaired_electrons_tried_in_either_method": [0], "starts": {"HSE06": 2, "r²SCAN": 11}, "largest_force_ev_per_angstrom": 0.029, "relaxed_positions_of_atoms_that_moved_over_0.15_angstrom": {"O2": [3.14, 1.66, 7.18], "O6": [4.78, 9.5, 4.94], "O9": [0.23, 3.87, 8.16], "O10": [9.56, 7.73, 3.42], "O11": [3.49, 2.63, 1.43], "O12": [9.85, 8.4, 9.39], "O17": [3.18, 0.1, 9.31], "O20": [5.97, 4.83, 7.92], "O23": [10.02, 6.31, 5.34], "O25": [4.04, 6.89, 4.99], "O26": [0.8, 4.98, 5.78], "O27": [10.15, 3.68, 3.57], "O29": [2.89, 3.83, 9.11], "O30": [-0.04, 6.52, 7.86], "O32": [9.31, 8.7, 0.84], "O33": [1.1, 9.71, 8.5], "O35": [7.24, 9.57, 7.92], "O36": [0.36, 6.82, 10.65], "O38": [0.84, 5.78, 3.14], "O40": [1.62, 7.38, 5.04], "O42": [2.44, 9.4, 3.41], "O43": [8.65, 7.57, 7.05], "O45": [2.35, 7.71, 9.26], "O48": [7.45, 6.47, 9.39], "O49": [4.68, 10.45, 7.62], "O50": [7.01, 0.28, 6.32], "O51": [6.76, 3.85, 10.3], "O52": [0.51, 8.13, 1.76], "O54": [2.61, 3.72, 4.81], "O61": [8.1, 5.45, 3.64], "O62": [7.38, 8.97, 10.49], "O63": [5.03, 3.15, 3.75], "O64": [3.24, 8.52, 7.06], "O65": [7.83, 9.06, 5.13], "O66": [10.67, -0.22, -0.16], "O68": [4.62, 6.54, 8.67], "O69": [3.22, 5.36, 6.63], "O72": [1.85, 9.74, 10.93], "O73": [10.8, 8.85, 6.71], "O75": [5.92, 7.76, 6.73], "Ta77": [4.47, 1.76, 2.73], "Ta80": [2.85, 3.38, -0.35], "Ta81": [2.98, 8.6, 5.2], "Ta83": [8.13, 8.09, 8.77], "Ta84": [9.98, 5.57, 3.51], "Ta85": [0.85, 6.2, 1.16], "Ta87": [3.31, 9.31, 8.82], "Ta90": [4.94, 6.14, 6.71], "Ta91": [5.78, 5.59, 9.77], "Ta98": [10.53, 4.67, 7.09], "Ta99": [0.47, 7.76, 9.07], "Ta102": [2.41, 5.51, 4.63], "Ta103": [6.23, 9.57, 6.08], "Lu105": [2.12, 3.53, 7.07]}}]}